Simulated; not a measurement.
{"formula": "BaMgGaSn2", "space_group": "I-4m2", "property": "orbital make-up of the electronic states", "method": {"name": "r²SCAN, with Löwdin's projections of the states", "program": "our DFT code", "known_error": "In our tests on 61 crystals, our DFT code and VASP agreed within 0.05 eV on a centre and 1 point on a share nine times in ten, but another choice of orbitals often changes a share by 10 to 60% of itself, and typically moves a centre by 0.1 eV, or by 0.3 for an early metal's d and 0.7 for a metal's p."}, "notes": ["Our DFT code projects the states on free atoms' orbitals, made orthogonal by Löwdin's method, and our own script averages over energy, so counts and shares are approximate.", "A shell's centre is the mean energy of the middle 80% of its filled states, over all its element's atoms, and its marks are the means around their 10% and 90% points. Its count includes its share of the bonds, so a formally empty shell has one too.", "Energies are from the Fermi level, and states are counted down to −17 eV. A shell may have gaps between its marks, so its centre is a mean and needn't be a level. Weight in a distant band can pull a mark far out, and the centre too.", "Densities of states are of both spins, and are converged to about 5%, except beside narrow peaks and in dips. Those at the Fermi level are averaged over about 0.1 eV, so beside a steep edge they take in its tail.", "The rest of the states lies in shells that aren't named, such as most elements' outer s, or in no orbital, as between the atoms. Most metals' empty p shells aren't projected on, so their neighbours' counts and shares take in part of that weight.", "The empty d shell of Ba is projected on for the shares, and not for the counts.", "The d shell of Ba is wide enough to take in part of the neighbours' states, so its weight at the Fermi level can be too high.", "These states are calculated without spin–orbit coupling, which would split Ba 5p and Sn 5p.", "The remaining notes are on the crystal's structure and ground state.", "r²SCAN puts grey tin, the reference for Sn, about 0.1 eV per atom too far below white tin, the metal (against the real difference in Mehl et al., arXiv:2010.07168). So a metal's formation energy can be about 0.1 eV too high for each Sn atom, as our fit to measured intermetallics also finds, with a wide scatter. That changes its energy above the hull only where elemental Sn is a competing phase."], "values": {"filled_shells": {"Ba 5p": {"electrons_per_atom": 6.0, "centre_eV": -14.16, "lower_mark_eV": -14.3, "upper_mark_eV": -13.9}, "Ga 4s": {"electrons_per_atom": 1.3, "centre_eV": -6.28, "lower_mark_eV": -9.2, "upper_mark_eV": -1.9}, "Ga 4p": {"electrons_per_atom": 2.3, "centre_eV": -3.38, "lower_mark_eV": -8.1, "upper_mark_eV": -0.6}, "Sn 5s": {"electrons_per_atom": 1.5, "centre_eV": -7.35, "lower_mark_eV": -9.2, "upper_mark_eV": -2.6}, "Sn 5p": {"electrons_per_atom": 3.4, "centre_eV": -2.5, "lower_mark_eV": -6.2, "upper_mark_eV": -0.6}}, "states_at_the_fermi_level_per_eV_per_atom": 0.5, "mean_states_per_eV_per_atom_in_ranges_from_the_fermi_level": {"−1.5 to 0 eV": 0.38, "−0.3 to 0 eV": 0.58, "0 to 0.3 eV": 0.37, "0 to 1.5 eV": 0.38}, "shares_at_the_fermi_level_percent": {"Sn 5p": 40, "Ba 5d": 19, "Ga 4p": 17, "Sn 5s": 9, "Ga 4s": 7, "the rest": 8}, "states_at_the_fermi_level_per_eV_per_atom_of_its_element": {"Ba 5d": 0.48, "Ga 4s": 0.17, "Ga 4p": 0.41, "Sn 5s": 0.12, "Sn 5p": 0.5}}, "structure": {"cell": {"a": 4.77, "c": 12.584}, "sites": [["Ba", "2a", 0, 0, 0], ["Mg", "2c", 0, 0.5, 0.25], ["Ga", "2d", 0, 0.5, 0.75], ["Sn", "4e", 0, 0, 0.3793]], "relaxed_in": "r²SCAN", "starting_structure": "a calculated one from the Alexandria database"}, "ground_state": {"method": "r²SCAN", "program": "our DFT code", "energy_above_hull_meV_per_atom": 64, "magnetic_order": "none"}, "notes_on_the_results": {"notes": ["Within 1.5 eV of the Fermi level the density of states, per eV and atom and averaged over about 0.1 eV, is highest (0.73) at the upper end of that range. Within 1.5 eV of the Fermi level it is lowest (0.23) at +0.35 eV."]}, "run_times": {"this_property": ["Our DFT code, r²SCAN single point with density of states, 2 runs (5 atoms, 8×8×8 k-mesh, 15×15×15 k-mesh for the density of states): 59 to 60 s each on 4 vCPUs (AMD EPYC).", "Of these, the runs added for the analysis of the shells (methods run: r²SCAN) used 4.0 vCPU-minutes.", "Of these, the runs added for the analysis of the Fermi level (methods run: r²SCAN) used 3.9 vCPU-minutes.", "A calculation may also rest on runs that weren't added for it."]}}